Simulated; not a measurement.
{"formula": "Au5In2Ga", "space_group": "P1", "property": "orbital make-up of the electronic states", "method": {"name": "r²SCAN, with Löwdin's projections of the states", "program": "our DFT code", "known_error": "In our tests on 61 crystals, our DFT code and VASP agreed within 0.05 eV on a centre and 1 point on a share nine times in ten, but another choice of orbitals often changes a share by 10 to 60% of itself, and typically moves a centre by 0.1 eV, or by 0.3 for an early metal's d and 0.7 for a metal's p."}, "notes": ["Our DFT code projects the states on free atoms' orbitals, made orthogonal by Löwdin's method, and our own script averages over energy, so counts and shares are approximate.", "A shell's centre is the mean energy of the middle 80% of its filled states, over all its element's atoms, and its marks are the means around their 10% and 90% points. Its count includes its share of the bonds, so a formally empty shell has one too.", "Energies are from the Fermi level, and states are counted down to −12 eV, or −17 for In 5s, In 5p, Ga 4s and Ga 4p. A shell may have gaps between its marks, so its centre is a mean and needn't be a level. Weight in a distant band can pull a mark far out, and the centre too.", "Densities of states are of both spins, and are converged to about 5%, except beside narrow peaks and in dips. Those at the Fermi level are averaged over about 0.1 eV, so beside a steep edge they take in its tail.", "The rest of the states lies in shells that aren't named, such as most elements' outer s, or in no orbital, as between the atoms. Most metals' empty p shells aren't projected on, so their neighbours' counts and shares take in part of that weight.", "These states are calculated without spin–orbit coupling, which would split Au 5d and In 5p."], "caution": "The crystal's structure or ground state is in some doubt; see the notes after the results.", "structure": {"cell": {"a": 5.34, "b": 5.416, "c": 6.435, "alpha": 110.84, "beta": 112.47, "gamma": 93.41}, "sites": [["Au", "1a", 0, 0, 0], ["Au", "1a", 0.0358, 0.23, 0.4816], ["Au", "1a", 0.2361, 0.8074, 0.6593], ["Au", "1a", 0.4027, 0.4167, -0.0072], ["Au", "1a", 0.6018, 0.1713, 0.6209], ["In", "1a", -0.0198, 0.5656, 0.1398], ["In", "1a", 0.652, 0.612, 0.5113], ["Ga", "1a", 0.5422, 0.9506, 0.1379]], "relaxed_in": "r²SCAN", "starting_structure": "a calculated one from the Alexandria database"}, "values": {"filled_shells": {"Au 5d": {"electrons_per_atom": 9.7, "centre_eV": -4.7, "lower_mark_eV": -6.2, "upper_mark_eV": -3.0}, "In 5s": {"electrons_per_atom": 1.3, "centre_eV": -5.43, "lower_mark_eV": -8.8, "upper_mark_eV": -0.8}, "In 5p": {"electrons_per_atom": 2.1, "centre_eV": -4.05, "lower_mark_eV": -7.9, "upper_mark_eV": -0.6}, "Ga 4s": {"electrons_per_atom": 1.4, "centre_eV": -6.11, "lower_mark_eV": -9.3, "upper_mark_eV": -1.0}, "Ga 4p": {"electrons_per_atom": 2.1, "centre_eV": -4.13, "lower_mark_eV": -7.6, "upper_mark_eV": -0.7}}, "states_at_the_fermi_level_per_eV_per_atom": 0.33, "mean_states_per_eV_per_atom_in_ranges_from_the_fermi_level": {"−1.5 to 0 eV": 0.33, "−0.3 to 0 eV": 0.32, "0 to 0.3 eV": 0.3, "0 to 1.5 eV": 0.29}, "shares_at_the_fermi_level_percent": {"In 5p": 27, "Au 5d": 16, "Ga 4p": 13, "In 5s": 11, "Ga 4s": 5, "the rest": 27}, "states_at_the_fermi_level_per_eV_per_atom_of_its_element": {"Au 5d": 0.086, "In 5s": 0.15, "In 5p": 0.36, "Ga 4s": 0.13, "Ga 4p": 0.35}}, "ground_state": {"method": "r²SCAN", "program": "our DFT code", "energy_above_hull_meV_per_atom": 43, "magnetic_order": "none"}, "notes_on_the_results": {"notes": ["Within 1.5 eV of the Fermi level the density of states, per eV and atom and averaged over about 0.1 eV, is highest (0.37) at −1.10 eV. Within 1.5 eV of the Fermi level it is lowest (0.26) at +0.95 eV.", "The remaining notes are on the crystal's structure and ground state.", "The crystal's relaxation moved far from the starting structure."]}, "run_times": {"this_property": ["Our DFT code, r²SCAN single point with density of states (8 atoms, 392 k-points, 2,184-point k-mesh for the density of states): 1.9 min on 16 vCPUs (AMD EPYC)."]}}